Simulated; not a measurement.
{"formula": "Ag2WO4", "space_group": "Pnnm", "property": "the phonon spectrum, its stability, and the vibrational entropy and zero-point energy", "method": {"name": "harmonic phonons, starting from the crystal as relaxed in r²SCAN", "program": "dft", "settings": {"functional": "PBEsol"}, "run_in": "PBEsol", "as_run": ["The crystal was first relaxed again in that method, from 13.54 to 13.15 Å³ per atom.", "The LO–TO splitting is from Born charges and ε∞ found by perturbation theory with PBEsol."], "by_quantity": ["standard entropy: PBEsol, harmonic, at 298 K, on the crystal relaxed again in that", "heat capacity: PBEsol, harmonic, at constant volume, at 298 K, on the crystal relaxed again in that", "highest phonon at Γ without LO–TO splitting: PBEsol, harmonic, on the crystal relaxed again in that"], "in_general": "Force constants come from frozen waves, after relaxing the crystal again if the functional is another, and the LO–TO splitting from Born charges. Anharmonicity is left out, so a structure that heat keeps stable can have imaginary modes. Soft modes depend strongly on the cell, and therefore on the functional. Nine in ten simple crystals' entropies lie within 6% of measured ones (76 tests; CRC Handbook; Robie and Hemingway, 1995). The DFT code gives the forces and Born charges. Our own scripts find the force constants and frequencies at the calculated wavevectors. phonopy interpolates between them, and the scripts sum over its modes."}, "notes": ["Harmonic phonons with PBEsol, by frozen waves at 8 distinct wavevectors, interpolated by phonopy from a superlattice that is at least 12 Å across. The crystal was first relaxed again in that method, from 13.54 to 13.15 Å³ per atom. The LO–TO splitting is from Born charges and ε∞ found by perturbation theory with PBEsol.", "Dispersion: the lowest and highest modes' frequencies in cm⁻¹ along three lines from Γ, in the reciprocal axes of the conventional cell, up to the wave that doubles the primitive cell. A point with * is interpolated. At ζ = 0 the modes have the field of a long wave along that line."], "values": {"has_no_imaginary_phonon_by_PBEsol": true, "lowest_optical_phonon_at_Γ_(negative_if_imaginary)_by_PBEsol_in_cm⁻¹": 25, "highest_phonon_at_Γ_without_the_LO_shift_by_PBEsol_in_cm⁻¹": 864, "lowest_phonon_among_the_waves_that_double_the_cell_(negative_if_imaginary)_by_PBEsol_in_cm⁻¹": 17, "most_imaginary_phonon_(negative_or_0_if_there_is_none)_by_PBEsol_in_cm⁻¹": 0, "top_of_the_phonon_spectrum_by_PBEsol_in_cm⁻¹": 871, "mean_phonon_frequency_by_PBEsol_in_cm⁻¹": 298, "ratio_of_the_lowest_phonon_gap's_upper_edge_to_its_lower_(1_if_there_is_no_gap)_by_PBEsol": 1.04, "zero-point_energy_by_PBEsol_in_meV_per_atom": 55.5, "vibrational_entropy_at_298_K_by_PBEsol_in_J/(K·mol_of_atoms)": 28.8, "harmonic_heat_capacity_at_298_K_by_PBEsol_in_J/(K·mol_of_atoms)": 20.1}, "structure": {"cell": {"a": 6.169, "b": 10.136, "c": 12.125}, "sites": [["Ag", "2a", 0, 0, 0], ["Ag", "2c", 0, 0.5, 0], ["Ag", "4e", 0, 0, 0.2818], ["Ag", "8h", 0.0117, 0.2456, 0.1491], ["W", "4f", 0, 0.5, 0.3558], ["W", "4g", 0.4858, 0.7262, 0], ["O", "4g", 0.2961, 0.3896, 0], ["O", "4g", 0.3391, 0.916, 0], ["O", "8h", 0.1655, 0.6535, 0.3896], ["O", "8h", 0.1823, 0.1748, 0.3867], ["O", "8h", 0.1857, 0.4228, 0.2637]], "relaxed_in": "r²SCAN", "starting_structure": "a calculated one from the Materials Project"}, "notes_on_the_results": {"notes": ["Structure in PBEsol: {\"group\": \"Pnnm\", \"cell\": {\"a\": 6.182, \"b\": 9.963, \"c\": 11.955}, \"sites\": [[\"Ag\", \"2a\", 0, 0, 0], [\"Ag\", \"2c\", 0, 0.5, 0], [\"Ag\", \"4e\", 0, 0, 0.2669], [\"Ag\", \"8h\", 0.0174, 0.2473, 0.1366], [\"W\", \"4f\", 0, 0.5, 0.3552], [\"W\", \"4g\", 0.4796, 0.7208, 0], [\"O\", \"4g\", 0.3057, 0.3996, 0], [\"O\", \"4g\", 0.3386, 0.9172, 0], [\"O\", \"8h\", 0.1598, 0.6594, 0.3884], [\"O\", \"8h\", 0.1925, 0.1733, 0.3846], [\"O\", \"8h\", 0.1881, 0.4247, 0.2605]]} Neighbours: Ag1 has 6 O (2 at 2.25 and 4 at 2.95 Å, the nearest two 180° apart) and 6 Ag (4 at 2.96 and 2 at 3.19 Å) [4 more O at 3.53 Å]. Ag2 has 6 O (2 at 2.14 and 4 at 2.91 Å, the nearest two 180° apart) and 4 Ag at 3.00 Å [4 more O at 3.41 Å]. Ag3 has 4 O (2 at 2.09 and 2 at 2.53 Å, the nearest two 162° apart) and 3 Ag (2 at 2.92 and 1 at 3.19 Å) [AgO₄, with angles of 84, 106, 112 and 162°]. Ag4 has 5 O (2 at 2.17 to 2.20, 1 at 2.54 and 2 at 2.85 to 2.93 Å, the nearest two 165° apart) and 3 Ag (1 at 2.92, 1 at 2.96 and 1 at 3.00 Å) [2 more O at 3.19 to 3.24 Å]. W1 has 6 O (2 at 1.79, 2 at 1.91 and 2 at 2.16 Å) [WO₆ octahedron, uneven bonds, angles 74 to 101°]. W2 has 6 O (3 at 1.79 to 1.81 and 3 at 2.11 to 2.14 Å) [WO₆ octahedron, uneven bonds, angles 72 to 105°]. O1 has 1 W at 1.79 Å and 3 Ag (1 at 2.14 and 2 at 2.85 Å). O2 has 3 W (1 at 2.14 and 2 at 2.16 Å) and 1 Ag at 2.25 Å. O3 has 2 W at 1.91 and 2.11 Å and 2 Ag at 2.20 and 2.95 Å. O4 and O5 have 1 W at 1.79 to 1.81 Å and 3 Ag (1 at 2.09 to 2.17, 1 at 2.53 to 2.54 and 1 at 2.91 to 2.93 Å). The shortest W–W distance is 3.28 Å and Ag–W 3.42 Å.", "Stability: no mode is imaginary at the wavevectors that were calculated, and the interpolation finds none between them, though it can miss a weak instability to a uniform strain.", "At Γ the optical modes are at 25, 27, 29, 34, 36, 36, 41, 42, 43, 44, 46, 47, 49, 49, 50, 55, 55, 57, 58, 58, 58, 58, 58, 61, 62, 64, 65, 68, 71, 71, 73, 73, 75, 80, 81, 84, 87, 88, 88, 89, 89, 90, 91, 92, 94, 99, 102, 105, 105, 106, 106, 115, 117, 123, 124 (×2), 130, 132, 147, 151, 153, 161, 164, 165, 165, 170, 172, 177, 178, 180, 180, 183, 190, 192, 194, 200, 204, 213, 218, 219, 221, 223, 233, 238 (×2), 243, 247, 250, 256, 258, 267, 279, 279, 282, 283, 289, 295, 320, 322, 326, 328, 329, 333, 336, 338, 348, 348, 351, 353, 359, 360, 362, 365, 366, 376, 381, 381, 382, 391, 392, 401, 402, 402, 425, 425, 432, 439, 468, 471, 472, 473, 497, 499, 528, 530, 537, 552, 577, 579, 617, 623, 645, 645, 656, 677, 727, 730, 733, 753, 763, 766, 767, 776, 785, 791, 796, 798, 843, 845, 846, 854, 860, 863, 864 and 864 cm⁻¹. That is without the field of a longitudinal wave, with which the highest is 870 cm⁻¹. The whole spectrum's top is 871 cm⁻¹.", "On the zone's boundary, where a wave doubles the cell, the lowest mode at each point is 17 cm⁻¹ at q = (0, 0, 1/2), 20 cm⁻¹ at q = (0, 1/2, 0), 22 cm⁻¹ at q = (0, 1/2, 1/2), 29 cm⁻¹ at q = (1/2, 0, 1/2), 29 cm⁻¹ at q = (1/2, 0, 0), 31 cm⁻¹ at q = (1/2, 1/2, 0) and 32 cm⁻¹ at q = (1/2, 1/2, 1/2). The softest has 46% of its kinetic energy on Ag, 39% on W and 15% on O, and moves the atoms mostly along a. O moves furthest. Here q is in the reciprocal axes of the conventional cell.", "Branches, with each element's share of their kinetic energy: 100 from 0 to 296 cm⁻¹ (47% Ag, 32% O, 21% W); 30 from 308 to 448 cm⁻¹ (91% O); 4 from 468 to 474 cm⁻¹ (99% O); 2 from 497 to 502 cm⁻¹ (99% O); 4 from 514 to 558 cm⁻¹ (96% O); 2 from 572 to 579 cm⁻¹ (94% O); 6 from 615 to 679 cm⁻¹ (96% O); 20 from 726 to 871 cm⁻¹ (94% O). The widest gap between them spans 47 cm⁻¹. The lowest gap runs from 296 to 308 cm⁻¹, and the frequency of its upper edge is 1.04 times that of its lower edge.", "The mean frequency is 298 cm⁻¹. By element it is 93 for Ag, 177 for W and 431 for O. At 298 K the root-mean-square displacement along one axis, averaged over all directions, is 0.144 Å for Ag, 0.098 Å for W and 0.123 Å for O.", "The zero-point energy is 55.5 meV per atom, and the vibrational free energy, with it, is 8 meV per atom at 298 K, −109 at 600 K and −319 at 1000 K. At 298 K the entropy is 28.8 and the heat capacity at constant volume 20.1 J/(K·mol of atoms), which is 81% of 3R. These leave out anharmonicity and thermal expansion.", "Along (ζ, 0, 0), ζ = 0: 0 (×3), 25, 27, 29, 34, 36, 36, 41, 42, 43, 44, 46, 47, 49, 50, …, 854, 860, 864, 864, 867; ζ = 1/4*: 15, 19, 28, 30, 33, 36, 39, 41, 42, 42, 43, 43, 48, 50, 50, …, 854, 857, 860, 865, 868; ζ = 1/2: 29 (×2), 32 (×2), 36 (×2), 40 (×2), 43 (×2), 45 (×2), 47 (×2), 52 (×2), 55 (×2), 58 (×2), 61 (×2), 62 (×2), 70 (×2), 70 (×2), 72 (×2), …, 826 (×2), 851 (×2), 851 (×2), 855 (×2), 867 (×2).", "Along (0, ζ, 0), ζ = 0: 0 (×3), 25, 27, 29, 34, 36 (×2), 41, 42, 43, 44, 46, 47, 49, 50, 53, …, 854, 860, 863, 864, 870; ζ = 1/4*: 12, 13, 22, 25, 26, 29, 35, 37, 38, 38, 40, 43, 43, 45, 46, …, 852, 858, 862, 868, 871; ζ = 1/2: 20 (×2), 24 (×2), 25 (×2), 36 (×2), 37 (×2), 41 (×2), 46 (×2), 46 (×2), 50 (×2), 56 (×2), 58 (×2), 59 (×2), 62 (×2), 62 (×2), 67 (×2), …, 798 (×2), 844 (×2), 848 (×2), 859 (×2), 871 (×2).", "Along (0, 0, ζ), ζ = 0: 0 (×3), 25, 27, 29, 34, 36, 36, 41, 42, 43, 44, 46, 47, 49 (×2), 50, …, 854, 860, 863, 864, 864; ζ = 1/4*: 9, 10, 19, 23, 27, 28, 35, 35, 38, 38, 42, 43, 44, 45, 48, …, 853, 861, 863, 864, 864; ζ = 1/2: 17 (×2), 20 (×2), 32 (×2), 35 (×2), 36 (×2), 41 (×2), 42 (×2), 48 (×2), 51 (×2), 53 (×2), 57 (×2), 58 (×2), 60 (×2), 62 (×2), 64 (×2), …, 794 (×2), 845 (×2), 852 (×2), 862 (×2), 864 (×2)."]}, "run_times": {"this_calculation": ["PBEsol single point, 2 runs (56 atoms): 33 s (12 k-points) and 42 s (32 k-points) on 4 vCPUs.", "PBEsol single point, 211 runs: from 24 s (56 atoms, 32 k-points) to 4.8 min (112 atoms, 16 k-points) on 16 vCPUs, summing to 4.6 h.", "PBEsol relaxation (56 atoms, 12 k-points, 7 steps): 15 s on 16 vCPUs (AMD EPYC).", "PBEsol single point with band energies, 3 runs (56 atoms, 12 k-points): from 14 s (bands at 14 k-points) to 47 s (bands at 54 k-points) on 16 vCPUs, summing to 78 s.", "PBEsol DFPT permittivity and Born charges with their ground state (56 atoms, 36 k-points, further k-points of its own for the field's response): 3.0 min on 16 vCPUs (AMD EPYC).", "phonopy, phonon spectrum and thermal properties from given force constants (56 atoms): 12 s on 4 vCPUs (AMD EPYC).", "phonopy, phonon dispersion from given force constants (56 atoms): 3 s on 4 vCPUs (AMD EPYC).", "Together these used 75 vCPU-hours."]}}